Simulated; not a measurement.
{"formula": "Na2Rh2NpS6", "space_group": "C2/m", "property": "refractive index and optical absorption", "method": {"name": "r²SCAN by independent particles, moved to HSE06's gap, without excitons, local fields, phonons or spin–orbit coupling", "program": "dft", "known_error": "We have no test on magnets, and in our tests on 54 other crystals with direct gaps over 1.2 eV, it missed the refractive index measured below the gap by 3% on average."}, "notes": ["Spin–orbit coupling, which is left out, splits a partly filled f shell, and may change the gap and this spectrum markedly.", "The onsets share the error of HSE06's gap. We have no test on such magnets, and in our tests on four magnetic dioxides of actinides HSE06 missed the measured gap by 0.3 eV on average.", "The remaining notes are on the crystal's structure and ground state.", "A partly filled 5f shell has several states in r²SCAN, and a calculation can end in one that is up to 0.1 eV per atom above the lowest, with another gap and another ranking of the magnetic orders.", "The ground state's moments on neptunium are the spins alone, without the orbital moments that spin–orbit coupling brings. The real moments on neptunium, and their order, may be quite different, or they may vanish.", "r²SCAN puts the filled 5f levels of neptunium too high and the empty ones too low, so the real gap may be much wider than r²SCAN's.", "r²SCAN can choose the wrong magnetic order, or give one to a crystal that really has none."], "caution": "Some of these results are doubtful; see the notes after them.", "values": {"refractive_index_at_long_wavelengths": 2.72, "electronic_permittivity": 7.4, "refractive_index_at_589_nm": 3.03, "refractive_index_at_589_nm_by_polarisation": {"perpendicular to the ab plane": 2.64, "nearly perpendicular to the ac plane": 3.2, "at 5° from a": 3.22}, "birefringence_at_long_wavelengths": 0.403, "birefringence_at_589_nm": 0.578, "abbe_number": null, "onset_of_direct_absorption_at_1_per_μm_eV": 2.38, "onset_above_band_gap_eV": 0.35, "onset_of_direct_absorption_at_10_per_μm_eV": 2.83, "direct_absorption_at_589_nm_per_μm": 0, "efficiency_of_an_ideal_solar_cell_0.5_μm_thick_by_direct_absorption_percent": 13.3}, "structure": {"cell": {"a": 6.098, "b": 10.859, "c": 7.116, "beta": 106.36}, "sites": [["Na", "4g", 0, 0.1596, 0], ["Rh", "4h", 0, 0.3339, 0.5], ["Np", "2c", 0, 0, 0.5], ["S", "4i", 0.3011, 0, 0.2914], ["S", "8j", 0.2473, 0.1853, 0.704]], "relaxed_in": "r²SCAN", "starting_structure": "a calculated one from the Alexandria database"}, "ground_state": {"method": "r²SCAN", "program": "dft", "energy_above_hull_meV_per_atom": 17, "magnetic_order": "antiferromagnetic", "kind_of_order_is_decided_in_this_method": false}, "notes_on_the_results": {"notes": ["Every transition is moved up by 1.19 eV, which makes the least direct gap 2.11 eV, as in HSE06. The band gap in HSE06 is 2.04 eV, and without phonons nothing is absorbed between the two.", "The transition across r²SCAN's least direct gap is forbidden or nearly so: its Kane energy 2|p|²/m is under 0.01 eV. The first transition at that point whose mean Kane energy is 1 eV or more lies 2.46 eV higher.", "The polarisations' onsets lie close together: their spread, from where one reaches 1 per μm to where all do, is 0.08 eV.", "Up to 9 eV, the mean ε₂, smoothed by 0.1 eV, has peaks of 12 at 4.7 eV and 5.9 at 7.4 eV.", "The mean index rises by 0.4023 from 656 to 486 nm, for an Abbe number of 5.1, which doesn't count, since the crystal absorbs at or near those wavelengths.", "Sunlight (AM1.5G) offers 13.8 mA/cm² above the band gap of 2.04 eV, of which a film 500 nm thick on a mirror, with no reflection at its front, absorbs 8.4 by direct transitions. With only the radiative loss of a perfect absorber with that gap, a film's efficiency would be 13.3%. That is as uncertain as the absorption near the edge.", "The shift exceeds the gap that it corrects, so the strength of the absorption near the edge is uncertain. Where that absorption is strong, the index is uncertain too, even at long wavelengths. In a magnet one shift for all transitions is crude, and those within an ion's own shell, which colour many such crystals, are missing. With Np, spin–orbit coupling could lower the edge by anything from almost nothing to about 1.2 eV, and no value from this spectrum is corrected for that. If p, d or f levels of Np form a band edge, spin–orbit coupling mixes them, which can brighten a weak or forbidden transition, though not one that parity forbids. r²SCAN misplaces the f levels of Np, so the transitions from or to them are unreliable.", "The remaining notes are on the crystal's structure and ground state.", "The magnetic order is undecided, since the orders that were compared may have ended in different structures or states."]}, "run_times": {"this_property": ["HSE06 single point with band energies, 2 runs (22 atoms, 18 k-points, bands at 8 k-points, spin-polarised): 10 to 34 min each on 16 vCPUs (AMD EPYC).", "PBEsol+U single point, 2 runs (22 atoms, 8 k-points, spin-polarised): 42 to 73 s each on 4 vCPUs.", "PBEsol+U single point (22 atoms, 8 k-points, spin-polarised): 65 s on 16 vCPUs (AMD EPYC).", "PBEsol+U search for the lowest filling of the orbitals (22 atoms, 8 k-points, spin-polarised, light settings): 3.3 min on 4 vCPUs (AMD EPYC).", "r²SCAN single point with independent-particle optics, with its SCF unconverged, 2 runs (22 atoms, 90 k-points, spin-polarised): 11 min (1 k-point for the optics, 75 empty bands) and 13 min (131 empty bands) on 16 vCPUs (Intel Xeon).", "r²SCAN single point with independent-particle optics, 2 runs (22 atoms, 90 k-points, spin-polarised): 14 min (1 k-point for the optics, 75 empty bands) and 34 min (131 empty bands, k·p interpolation between the k-points) on 32 vCPUs (Intel Xeon).", "Together these used 45 vCPU-hours."]}}